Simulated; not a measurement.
{"formula": "BaPt", "space_group": "Cmcm", "property": "plasma frequency and Fermi velocity", "method": {"name": "r²SCAN", "program": "The DFT code and BoltzTraP2 26.3.1", "known_error": "In our tests on 28 metals, its plasma frequencies missed the measured ones by 13% in the median and were mostly too high, most of all in the magnets Fe and FeSn, at 1.7 and 2.6 times the measured."}, "notes": ["BoltzTraP2 interpolated the bands from 15260 irreducible k-points. The sums over the Fermi surface are at 300 K, without spin–orbit coupling. The plasma frequency is Drude's, unscreened. All electrons are taken to have one mean free path λ, which isn't calculated. Correlations that make electrons heavier are left out."], "caution": "Some of these results are doubtful; see the notes after them.", "structure": {"cell": {"a": 4.4, "b": 11.614, "c": 4.632}, "sites": [["Ba", "4c", 0, 0.1393, 0.25], ["Pt", "4c", 0, 0.4275, 0.25]], "relaxed_in": "r²SCAN", "starting_structure": "a calculated one from the Alexandria database"}, "values": {"plasma_frequency_eV": 1.12, "rms_fermi_velocity_1e5_m_per_s": 4.24, "resistivity_times_mean_free_path_1e-16_ohm_m2": 183, "lowest_plasma_frequency_eV": 0.82, "highest_plasma_frequency_eV": 1.39, "resistivity_times_mean_free_path_along_best_axis_1e-16_ohm_m2": 120, "resistivity_times_mean_free_path_along_worst_axis_1e-16_ohm_m2": 304}, "ground_state": {"method": "r²SCAN", "program": "dft", "energy_above_hull_meV_per_atom": 50, "magnetic_order": "none"}, "notes_on_the_results": {"notes": ["The plasma frequency is 1.39 eV along c, 1.08 along b and 0.82 along a, with a root mean square of 1.12. On their own k-mesh, these sums have 0.079 states per eV and atom at the Fermi level.", "The resistivity times λ is 120 × 10⁻¹⁶ Ω m² along c, 209 along b and 304 along a, with a harmonic mean of 183.", "These figures aren't quite converged: between the two densest k-meshes that were used, the lowest, the middle and the highest plasma frequency differ by 0.02, 0.01 and 0.10 eV, and their root mean square by 4%.", "In this method it has few carriers, whose number rests on a slight overlap of the bands, so these figures are only rough.", "The remaining notes are on the crystal's structure and ground state.", "The crystal lies 50 meV per atom above another structure of this formula, a measured one (COD 4113101) in space group P6_3/mmc."]}, "run_times": {"this_property": ["r²SCAN single point with band energies, 7 runs (4 atoms, 420 k-points): from 12 s (bands at 132 k-points) to 39 s (bands at 320 k-points) on 4 vCPUs, summing to 2.9 min.", "r²SCAN single point with band energies, 11 runs (4 atoms, 420 k-points): from 9 s (bands at 770 k-points) to 28 s (bands at 2,020 k-points) on 16 vCPUs, summing to 3.3 min.", "BoltzTraP2, band interpolation and Boltzmann transport, 4 runs (4 atoms, 2 bands): from 2 s (302 irreducible k-points) to 25 s (2,020 irreducible k-points) on 4 vCPUs (Intel Xeon), summing to 35 s.", "BoltzTraP2, band interpolation and Boltzmann transport, 2 runs (4 atoms, 2 bands): 90 s (5,550 irreducible k-points) and 14 min (15,260 irreducible k-points) on 32 vCPUs.", "Together these used 9.4 vCPU-hours."]}}